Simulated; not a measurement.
{"formula": "CuAuAl2S4", "space_group": "I-42m", "property": "band gap", "method": {"name": "HSE06, without phonons or spin–orbit coupling, but for the values that name the coupling", "program": "dft", "known_error": "In our tests on 80 compounds of Cu or Ag, HSE06 missed the measured gap by 0.35 eV on average, and was usually too narrow."}, "notes": ["The change that spin–orbit coupling makes to the gap is from HSE06 made self-consistent with it."], "values": {"band_gap_eV": 2.13, "gap_type": "direct", "valence_top_at": "Γ", "conduction_bottom_at": "Γ", "least_direct_gap_eV": 2.13, "band_gap_with_spin_orbit_eV": 2.06, "least_direct_gap_with_spin_orbit_eV": 2.06}, "structure": {"cell": {"a": 5.324, "c": 11.023}, "sites": [["Cu", "2a", 0, 0, 0], ["Au", "2b", 0, 0, 0.5], ["Al", "4d", 0, 0.5, 0.25], ["S", "8i", 0.234, 0.234, 0.1338]], "relaxed_in": "r²SCAN", "starting_structure": "a calculated one from the Alexandria database"}, "ground_state": {"method": "r²SCAN", "program": "dft", "energy_above_hull_meV_per_atom": 99, "band_gap_eV": 1.4, "band_gap_with_spin_orbit_eV": 1.33, "magnetic_order": "none"}, "run_times": {"this_property": ["HSE06 single point with band energies (8 atoms, 5×5×5 k-mesh, bands at 3 k-points): 25 s on 16 vCPUs (AMD EPYC).", "HSE06 single point (8 atoms, 32 k-points): 8 s on 16 vCPUs (AMD EPYC).", "HSE06+SOC single point (8 atoms, 32 k-points): 40 s on 16 vCPUs (AMD EPYC).", "Together these used 19 vCPU-minutes."]}}